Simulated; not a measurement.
{"formula": "SrCoZn2Ga", "space_group": "P4/mmm", "property": "Bader charges", "method": {"name": "r²SCAN, with Bader's analysis of the density", "program": "our DFT code", "known_error": "In our tests on over 100 crystals, our DFT code's and VASP's mean charges of an element differed by 0.01 e in the median, and by about 0.3 e at most, in perchlorates, where our DFT code's match a calculation with all the electrons."}, "notes": ["A Bader charge is not an oxidation state: in a salt it's usually smaller, and in an alloy it also counts how the atoms share the space.", "Our own script averages the atoms' charges, and gives any maximum of the density on a bond between two like atoms of a non-metal or metalloid to those atoms.", "Electrons between the atoms, as in an electride, count as an atom's unless the density has a maximum there.", "The remaining notes are on the crystal's structure and ground state.", "r²SCAN puts the magnetic metals Cr, Fe and Co too low in energy beside many of their compounds, so one that has been made can seem unstable, most of all where that element is among its competing phases.", "r²SCAN can give a metal moments that are too large, or that the real one lacks, and can choose the wrong order."], "values": {"mean_charges_e": {"Sr": 1.37, "Co": -0.67, "Zn": -0.21, "Ga": -0.26}, "mean_basin_volumes_Å3": {"Sr": 19.4, "Co": 16.0, "Zn": 20.6, "Ga": 22.4}}, "structure": {"cell": {"a": 4.67, "c": 4.536}, "sites": [["Sr", "1a", 0, 0, 0], ["Co", "1d", 0.5, 0.5, 0.5], ["Zn", "2e", 0, 0.5, 0.5], ["Ga", "1c", 0.5, 0.5, 0]], "relaxed_in": "r²SCAN", "starting_structure": "a calculated one from the Alexandria database"}, "ground_state": {"method": "r²SCAN", "program": "our DFT code", "energy_above_hull_meV_per_atom": 102, "magnetic_order": "antiferromagnetic"}, "run_times": {"this_property": ["Our DFT code, r²SCAN single point with Bader charges (10 atoms, 8×8×8 k-mesh, spin-polarised): 29 s on 16 vCPUs (AMD EPYC)."]}}